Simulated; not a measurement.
{"formula": "La2WO6", "space_group": "P2_12_12_1", "property": "point defect", "of": {"defect": "La vacancy", "site": ["La", "4a", 0.2367, 0.0476, 0.1739]}, "method": {"name": "r²SCAN supercell at one k-point, searched from several starting structures in PBEsol, corrected for its size, and set against HSE06's band edges", "program": "VASP 6.6.1, with our DFT code for the band edges and the permittivity, and pydefect 0.10.1 for the correction"}, "notes": ["At a charge of −1 or above, the vacancy's holes can bond the anions around it in many ways. So further starting structures brought those anions together, or moved one towards the empty site. The most promising new structures, if any, were also relaxed in r²SCAN, and count where it finds them clearly lower. A still lower one isn't ruled out.", "The remaining notes are on the crystal's structure and ground state.", "In a wide-gap oxide of Ti, V, Nb, Ta, Mo or W, the gap in r²SCAN is typically 0 to 15% below the measured edge of absorption, by our tests."], "caution": "The crystal's structure or ground state is in some doubt; see the notes after the results.", "structure": {"cell": {"a": 7.517, "b": 10.39, "c": 12.809}, "sites": [["La", "4a", 0.02, 0.2229, 0.4131], ["La", "4a", 0.0676, 0.0844, 0.9154], ["La", "4a", 0.2367, 0.0476, 0.1739], ["La", "4a", 0.2387, 0.5544, 0.3657], ["W", "4a", 0.0353, 0.3778, 0.1308], ["W", "4a", 0.051, 0.7287, 0.819], ["O", "4a", 0.0011, 0.2928, 0.8162], ["O", "4a", 0.0227, 0.5576, 0.7701], ["O", "4a", 0.0256, 0.2033, 0.081], ["O", "4a", 0.0286, 0.9433, 0.0704], ["O", "4a", 0.0496, 0.5451, 0.2069], ["O", "4a", 0.0986, 0.9474, 0.4814], ["O", "4a", 0.1514, 0.2485, 0.6107], ["O", "4a", 0.1746, 0.6571, 0.9351], ["O", "4a", 0.1747, 0.3042, 0.2485], ["O", "4a", 0.1768, 0.8821, 0.8505], ["O", "4a", 0.1788, 0.8518, 0.2943], ["O", "4a", 0.2509, 0.5897, 0.5556]], "relaxed_in": "r²SCAN", "starting_structure": "a calculated one from the Materials Project"}, "values": {"host_band_gap_eV": 4.75, "stable_charges": [3, 2, 1, 0, -3], "further_charges_may_be_stable": true, "transition_levels": [{"charges": "+3/+2", "above_valence_band_eV": 0.69, "below_conduction_band_eV": 4.06}, {"charges": "+2/+1", "above_valence_band_eV": 0.95, "below_conduction_band_eV": 3.79}, {"charges": "+1/0", "above_valence_band_eV": 1.55, "below_conduction_band_eV": 3.19}, {"charges": "0/-3", "above_valence_band_eV": 1.58, "below_conduction_band_eV": 3.17}], "formation_energy_with_fermi_level_at_valence_band_top_eV": {"+3": 0.7, "+2": 1.39, "+1": 2.34, "0": 3.9, "-1": 5.51, "-3": 8.63}, "formation_energy_with_fermi_level_in_mid_gap_eV": 1.51, "growth_for_these_energies": {"favours_the_defect": "most", "chemical_potentials_from_elements_at_0_K_eV": {"La": -8.02}, "in_equilibrium_with": ["O₂ gas at 1000 K and 1 bar", "solid La₂W₂O₉ (structure by analogy)"]}, "opposite_growth": {"chemical_potentials_from_elements_at_0_K_eV": {"La": -3.88}, "in_equilibrium_with": ["elemental W", "solid La₆WO₁₂ from the Materials Project"], "adds_to_formation_energy_eV": 4.13}, "unpaired_electrons": {"+3": 0, "+2": 1, "+1": 2, "0": 1, "-3": 0}, "capture_of_a_carrier": {"charge_before": 0, "captures": "electron", "zero_phonon_line_eV": 3.13, "relaxation_energy_eV": 1.83, "mean_phonon_energy_meV": null, "huang_rhys_factor": null, "classical_barrier_to_nonradiative_capture_eV": null, "emission_peak_if_radiative_eV": 1.31, "emission_width_at_300_K_eV": 0.87}}, "ground_state": {"method": "r²SCAN", "program": "our DFT code", "energy_above_hull_meV_per_atom": 7, "magnetic_order": "none"}, "notes_on_the_results": {"notes": ["Charges from +3 to −3 were calculated, in a supercell of 144 atoms whose images lie 12.8 Å apart. There, at one mean-value k-point, away from Γ, VASP relaxed 76 defect structures with PBEsol, and then, with r²SCAN, the best at each charge that the defect held. A relaxation stops, often at its first step in the second functional, once it is predicted to gain under 4 meV more in the first or 8 meV in the second, and that gain is counted. One that runs out of steps may have up to 50 meV left. The size correction (after Kumagai and Oba) uses a static permittivity of 28 to 48 by axis. Of three sites it is on the one that is lowest at a charge of −3, by 0.28 and 1.20 eV in PBEsol. Its other charges were started only there, and on another site its levels may differ. Of the four sites that La has, only three were calculated.", "Aligned by the mean electrostatic potential, HSE06's valence-band top lies 0.69 eV below r²SCAN's, and its conduction-band bottom 0.43 eV above r²SCAN's, whose gap is 3.63 eV with the supercell's settings. These values leave out spin–orbit coupling, which narrows the ground state's gap by 0.09 eV. Unless it is said below, a deep level stays put while those edges move, so its depth changes by that edge's shift.", "The level (0/−3) takes more than one electron at once (negative U), and there the charge −1 lies 0.03 eV higher and −2 lies 0.14 eV higher with its hole self-trapped (and its self-interaction taken out).", "At a charge of −3, its 8 nearest O (at first 2.32 to 2.76 Å away) move by up to 0.5 Å outwards and 0.1 Å inwards. At a charge of 0, with one unpaired electron and 94% of the atoms' spin on two O, one O atom nearby moves 2.2 Å, and then has 1 O at 1.34 Å. At a charge of +1, with two unpaired electrons and 92% of the atoms' spin on two O, one O atom nearby moves 1.8 Å towards the site, and then has 1 O at 1.23 Å. At a charge of +2, with one unpaired electron and 82% of the atoms' spin on two O, one O atom nearby moves 2.0 Å towards the site, and then has 1 O at 1.43 Å, while one other O atom moves 1.8 Å towards the site, and 3 atoms have between them formed 2 O–O bonds of 1.33 to 1.43 Å. At a charge of +3, one O atom nearby moves 1.5 Å, and then has 2 O at 1.44 to 1.54 Å, while 4 other O atoms move 0.7 to 1.4 Å, and 4 atoms have between them formed 3 O–O bonds of 1.38 to 1.54 Å.", "At a charge of −1 it or the atoms near it can rearrange, but the best such structure that was found misses being stable by 0.03 eV where it comes nearest: one O atom nearby moves 1.2 Å towards the site, and then has 1 O at 1.48 Å, while one other O atom moves 0.8 Å towards the site.", "At a charge of 0 the defect can capture an electron from the conduction-band bottom, which frees 3.13 eV. The atoms then rearrange, by 17.4 amu^½ Å in mass-weighted distance, and give 1.83 eV to phonons, so the emission peaks at 1.31 eV. Of that relaxation, 0.28 eV is the correction for the cell's size, mostly for the ions' polarisation beyond it. The motion and its forces are only those within the cell. An atom moves by 1.5 Å or more, so that distance is too long if a like site lies nearer. By the forces that set off that motion, the phonons' mean energy is 63 meV, and so the Huang–Rhys factor is 29. That makes the band 0.80 eV wide at half its height in the cold, and 0.87 eV at 300 K. The two states' parabolas cross 0.23 eV up, which is the classical barrier to capture without light. Any error in HSE06's gap passes into these energies. This capture is at the level (0/−1), 1.61 eV above the valence-band top and 3.13 eV below the conduction-band bottom. That isn't among the levels above, since the state at a charge of −1 misses being stable by 0.03 eV where it comes nearest. In that state, one O atom nearby moves 1.2 Å towards the site, and then has 1 O at 1.48 Å, while one other O atom moves 0.8 Å towards the site. One pair of parabolas doesn't describe so long a move, so the phonons' energy, the Huang–Rhys factor and the barrier can't be trusted. The electron is taken from its band's edge, though by this method it first traps itself in this crystal, by 0.84 eV, which would lower the zero-phonon line by as much. In our tests in GaN, this method's emission peaks were 0.15 to 0.9 eV too low.", "With the Fermi level at the valence-band top, the formation energy is 7.20 eV at a charge of −2. By these runs that charge is never stable.", "O₂ is taken as no richer than at 1000 K and 1 bar, and all else is at 0 K. With the Fermi level less than 1.87 eV below the conduction-band bottom its energy is below zero, so it would form until it had pushed the Fermi level back.", "The level (+3/+2) lies inside r²SCAN's own valence band, and would leave the gap if it moved with that edge to HSE06's. By this method, the last hole at a charge of +3 and +2 is bound hardly more deeply, if at all, than one that traps itself in the perfect crystal, which gains 1.03 eV with its self-interaction avoided. So it may belong or pass to the host, and those charges may not be stable. Each charge's spin was chosen at a k-point that splits degenerate levels, and in PBEsol unless another came close there, so a higher one may be the true one. Only the nearest neighbours are listed, so longer bonds may be left out. In such a compound of W, HSE06's gap may be too wide as well as too narrow, and the levels' depths err with it. The edges' error also passes into the formation energies of charged states, and of those with a shallow or localised carrier.", "The remaining notes are on the crystal's structure and ground state.", "The crystal lies 7 meV per atom above another structure of this formula, one from the Materials Project in space group P2_12_12_1 too but with its atoms arranged differently."], "on_the_method": {"known_error": "This sort of defect wasn't checked systematically, but donors' levels deeper than 0.1 eV were 0.4 eV from measured ones on average, and anion vacancies' 0.6 eV; formation energies were 0.5 eV off for Schottky and Frenkel pairs, nearly all in halides, and a like calculation of neutral oxygen vacancies was 0.8 eV off."}}, "run_times": {"this_property": ["Our DFT code, r²SCAN single point (72 atoms, 12 k-points): 78 s on 4 vCPUs (Intel Xeon Platinum 8259CL).", "Our DFT code, HSE06 single point with band energies (72 atoms, 4 k-points, bands at 5 k-points): 13 min on 32 vCPUs (AMD EPYC).", "Our DFT code, r²SCAN single point with band energies (72 atoms, 24 k-points, bands at 4 k-points): 2.6 min on 4 vCPUs (Intel Xeon 6975P-C).", "Our DFT code, r²SCAN DFPT Γ-point phonons, permittivity and Born charges with their ground state (72 atoms, 12 k-points, further k-points of its own for the field's response): 10 min on 16 vCPUs (AMD EPYC).", "pydefect, finite-size charge corrections, 94 runs: 2 to 8 s each on 4 vCPUs, summing to 4.7 min.", "Its runs, timed or not, include those on the perfect crystal, and any on an element, but not those behind its hull of competing phases."]}}